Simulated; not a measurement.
{"formula": "Ca2Ir4GaP3", "space_group": "P-4m2", "property": "optical response and colour of a metal", "method": {"name": "r²SCAN", "program": "dft", "known_error": "In our tests on 21 metals, its reflectance near 633 nm missed the measured one by 4 percentage points in the median, but by 19 to 28 in copper, TiN and AuAl₂, and in an earlier test by 38 in VN."}, "notes": ["The spectrum is that of independent particles, without local fields or spin–orbit coupling. The free electrons' damping isn't calculated, but taken as 0.1 eV. The transitions between bands are smeared by 0.1 eV, and their lifetimes, which would smooth peaks and dips, are left out.", "A reflectance is a flat surface's at normal incidence, and the colour is that of its mirror reflection in daylight. They and ε are means over polarisations. The film is free-standing and has that mean ε, and the sunlight is AM1.5G. The sphere is far smaller than the wavelength, and a value for a range is a mean over photon energy.", "The lowest plasmon is taken as the first energy at which ε₁ rises through zero with an ε₂ under 2, or under 5 if that zero is sharp. The strongest peak of energy loss can lie far higher. Over 8 eV ε₁ often grazes zero, so the plasmon can be many eV wide, and another zero could have counted. Its energy hasn't been tested against measurement."], "structure": {"cell": {"a": 4.063, "c": 9.909}, "sites": [["Ca", "2g", 0, 0.5, 0.2519], ["Ir", "1a", 0, 0, 0], ["Ir", "1b", 0.5, 0.5, 0], ["Ir", "2g", 0, 0.5, 0.6367], ["Ga", "1c", 0.5, 0.5, 0.5], ["P", "1d", 0, 0, 0.5], ["P", "2g", 0, 0.5, 0.8662]], "relaxed_in": "r²SCAN", "starting_structure": "a calculated one from the Alexandria database"}, "values": {"unscreened_plasma_energy_of_free_electrons_eV": 3.48, "least_unscreened_plasma_energy_over_polarisations_eV": 2.02, "polarisation_of_plasmon_and_onset": "across c", "lowest_plasmon_eV": 19.76, "interband_onset_eV": null, "reflectance_percent": {"450 nm": 44, "550 nm": 50, "633 nm": 54, "650 nm": 55}, "permittivity_at_633_nm": {"ε1": -2.8, "ε2": 17}, "interband_ε2": {"0.5 eV": 44, "0.75 eV": 47, "1 eV": 38, "1.25 eV": 34, "1.5 eV": 25, "2 eV": 16, "3 eV": 11, "5 eV": 8.0}, "plasmonic_quality_−ε1/ε2_at_633_nm": 0.17, "colour_CIELAB": {"L*": 77, "a*": -1, "b*": 6, "C*": 6}, "sunlight_absorbed_by_an_opaque_piece_percent": 44, "daylight_through_a_10_nm_film_percent": 31, "width_of_hyperbolic_range_eV": 0.04, "absorption_of_a_small_sphere_in_water_um2_per_um3": {"400 to 700 nm": 19, "700 to 1350 nm": 5.3}, "mean_interband_ε2_from_800_to_2500_nm": 38}, "ground_state": {"method": "r²SCAN", "program": "dft", "energy_above_hull_meV_per_atom": 67, "magnetic_order": "none"}, "notes_on_the_results": {"notes": ["The free electrons' plasma energy is 3.48 eV (4.0 across c and 2.0 along c). The plasmon is given for light polarised across c, where the crystal conducts best. That polarisation's ε₁ first rises through zero at 0.92 eV, but with an ε₂ of 25 that is too damped to count as a plasmon. The lowest zero that is sharp, or has little loss, is the plasmon at 19.76 eV.", "Up to 8 eV, the mean ε₂ of the transitions between bands has a local peak of 47 at 0.8 eV. For light polarised across c, the ε₂ of the transitions between bands is already over 1 at 0.3 eV, the lowest energy that is looked at, so no onset is given. A clear window, in which it stays under 1 just above the plasmon, is looked for only where the plasmon lies under 5 eV.", "At 633 nm, by axis, ε is 1.1 + 15i across c and −11 + 19i along c. Depending on the polarisation, it reflects 48% across c and 66% along c, a contrast of 17 points by the unrounded values.", "The absorption of a small sphere of it in water has no strong, clear peak between 0.5 and 5 eV, but rises to 47 μm² per μm³ by 5 eV. The sphere's plasmon needs ε₁ near −3.5 and a small ε₂.", "From 1.38 eV to 2.87 eV, ε₁ is negative for one polarisation and positive for another, and that is the widest of several such stretches. But to count as hyperbolic it has to be larger in size than ε₂ in both, and no such range is 0.05 eV wide. Within that stretch it comes nearest at 2.32 eV, where ε is 3.0 + 14i across c and −7.7 + 13i along c."]}, "run_times": {"this_property": ["r²SCAN single point with independent-particle optics (10 atoms, 384 k-points, 192-point k-mesh for the optics, 141 bands, k·p interpolation between the k-points): 96 s on 4 vCPUs (Intel Xeon)."]}}